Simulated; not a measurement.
{"formula": "SrGa2Te4", "space_group": "Cccm", "property": "band gap under pressure", "method": {"name": "r²SCAN+rVV10, from cells of slightly less and more volume with the shape and atoms relaxed, at 0 K", "program": "dft", "known_error": "In our tests of r²SCAN on nine mostly stiff crystals without moments, the gap's dE/d ln V was on average 1.0 eV from the measured one and its dE/dP 7 meV per GPa, though a soft crystal's error per GPa can be many times that."}, "notes": ["The slopes leave out spin–orbit coupling, which can change them.", "The remaining notes are on the crystal's structure and ground state.", "Without spin–orbit coupling, a narrow gap in r²SCAN+rVV10 of a compound of Sb, Te, Hg or Tl can be too wide as well as too narrow.", "With spin–orbit coupling a gap in r²SCAN+rVV10 is usually too narrow, so it needn't be nearer the real one than the gap without."], "caution": "The crystal's structure or ground state is in some doubt; see the notes after the results.", "structure": {"cell": {"a": 6.727, "b": 11.659, "c": 11.711}, "sites": [["Sr", "4a", 0, 0, 0.25], ["Ga", "8l", 0.0012, 0.2582, 0], ["Te", "8k", 0.25, 0.25, 0.1739], ["Te", "8l", 0.2377, 0.9236, 0]], "relaxed_in": "r²SCAN+rVV10", "starting_structure": "a measured one from the Crystallography Open Database"}, "values": {"gap_slope_with_pressure_meV_per_GPa": -85.4, "gap_slope_with_log_volume_eV": 2.38, "least_direct_gap_slope_with_log_volume_eV": 1.68, "hydrostatic_bulk_modulus_GPa": 27.8}, "ground_state": {"method": "r²SCAN+rVV10", "program": "dft", "energy_above_hull_meV_per_atom": 0, "band_gap_eV": 0.67, "band_gap_with_spin_orbit_eV": 0.5, "magnetic_order": "none"}, "notes_on_the_results": {"notes": ["With 2% less and more volume (steps of 0.02 in ln V), and the shape and atoms relaxed, the pressure changes by +0.59 and −0.53 GPa, which is a bulk modulus of 27.8 GPa. Each 1% of volume changes a by 0.23%, b by 0.39% and c by 0.39%.", "The r²SCAN+rVV10 gap changes by −47 meV when squeezed and by +48 meV when stretched, so dE/d ln V is 2.38 eV and dE/dP is −85.4 meV per GPa.", "The least direct gap changes by −32 meV when squeezed and by +35 meV when stretched, so its dE/d ln V is 1.68 eV and its dE/dP is −60.5 meV per GPa.", "The remaining notes are on the crystal's structure and ground state.", "Learned potentials relaxed some other structures of this formula and put them higher, and DFT didn't calculate them, so one may still be lower."]}, "run_times": {"this_property": ["r²SCAN+rVV10 relaxation in a fixed cell, 6 runs (14 atoms, 108 k-points): from 13 s (2 steps) to 26 s (4 steps) on 16 vCPUs (AMD EPYC), summing to 1.9 min.", "r²SCAN+rVV10 single point with band energies, 3 runs (14 atoms, 48 k-points): from 8 s (bands at 23 k-points) to 13 s (bands at 24 k-points) on 16 vCPUs (AMD EPYC), summing to 31 s.", "Together these used 38 vCPU-minutes."]}}